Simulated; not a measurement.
{"formula": "Ti2Cu4GaAl", "space_group": "P4/mmm", "property": "relaxed structure and formation energy", "method": {"name": "r²SCAN", "program": "dft", "known_error": "On alloys and other crystals with few anions or none in our tests, it missed measured formation enthalpies by 0.05 eV per atom and volumes by 1.5% on average. Its competing phases and elements may have used any of our builds. Put on one zero, their energies agreed within 0.13 meV per atom in nine of ten, but about one magnetic run in fifty ended in another state."}, "notes": ["A learned potential took the relaxation's first steps, and DFT finished it. No distortion of lower symmetry was looked for, except any that an order of spins or orbitals brings, so the crystal may be unstable against one.", "The hull is built from a list of measured and predicted phases of these elements, in the same method. Most of those were relaxed by a learned potential and then loosely by DFT, which in a few left the potential's cell as it was.", "In our tests the cohesive energies of 22 transition metals missed by 0.4 eV per atom on average, and a compound carries its elements' errors in proportion.", "The states at the Fermi level are averaged over about 0.1 eV.", "A label such as Ti1 counts that element's sites, in the structure's order.", "Our list of phases has no other structure of this formula, so none was compared."], "values": {"formation_energy_eV_per_atom": -0.301, "energy_above_hull_meV_per_atom": 9, "cohesive_energy_eV_per_atom": 4.22, "band_gap_eV": 0.0, "states_at_fermi_level_per_eV_per_atom": 0.39, "unenhanced_sommerfeld_coefficient_mJ_per_K2_per_mol_of_atoms": 0.93, "density_g_per_cm3": 6.96, "volume_Å3_per_atom": 13.31, "magnetic_order": "none", "dimensions_of_bonding": 3, "is_polar": false, "nearest_neighbours_Å": {"Cu–Al": 2.58, "Ti–Cu": 2.58, "Cu–Ga": 2.59}, "neighbours": {"Ti1": "8 Cu at 2.58 Å, 4 Al at 2.98 Å and 2 Ga at 2.99 Å", "Ti2": "8 Cu at 2.59 Å, 4 Ga at 2.98 Å and 2 Al at 2.99 Å", "Cu": "4 Ti (2 at 2.58 and 2 at 2.59 Å), 2 Al at 2.58 Å, 2 Ga at 2.59 Å and 6 Cu (1 at 2.97, 4 at 2.98 and 1 at 3.00 Å)", "Ga": "8 Cu at 2.59 Å and 6 Ti (4 at 2.98 and 2 at 2.99 Å)", "Al": "8 Cu at 2.58 Å and 6 Ti (4 at 2.98 and 2 at 2.99 Å)"}, "lowest_mixture_of_other_formulas": [{"formula": "Cu2TiAl", "space_group": "Fm-3m", "share_of_atoms": 0.5, "formation_energy_eV_per_atom": -0.337, "structure_is_from": "the Materials Project"}, {"formula": "TiCuGa", "space_group": "P6_3/mmc", "share_of_atoms": 0.375, "formation_energy_eV_per_atom": -0.379, "structure_is_by_analogy": true}, {"formula": "Cu", "share_of_atoms": 0.125}], "energy_above_that_mixture_meV_per_atom": 9}, "structure": {"cell": {"a": 4.221, "c": 5.976}, "sites": [["Ti", "1a", 0, 0, 0], ["Ti", "1d", 0.5, 0.5, 0.5], ["Cu", "4i", 0, 0.5, 0.2488], ["Ga", "1b", 0, 0, 0.5], ["Al", "1c", 0.5, 0.5, 0]], "relaxed_in": "r²SCAN", "before_relaxation": {"source": "a calculated one from the Open Quantum Materials Database", "space_group": "P4/mmm", "cell": {"a": 4.25, "c": 5.999}, "sites": [["Ti", "1a", 0, 0, 0], ["Ti", "1d", 0.5, 0.5, 0.5], ["Cu", "4i", 0, 0.5, 0.2483], ["Ga", "1b", 0, 0, 0.5], ["Al", "1c", 0.5, 0.5, 0]]}}, "notes_on_the_results": {"notes": ["The formation energy is relative to ω-Ti (lower in r²SCAN than its usual form), fcc Cu, α-Ga and fcc Al.", "No lower state came from starting with parallel or opposed spins."]}, "run_times": {"relaxation_and_ground_state": ["The learned potential PET-MAD, first guess at the structure, which DFT may not use (8 atoms): 15 s on 4 vCPUs (AMD EPYC).", "r²SCAN single point, 10 runs: from 6 s (8 atoms, 294 k-points, light settings) to 43 s (16 atoms, 147 k-points, spin-polarised, light settings) on 4 vCPUs, summing to 2.9 min.", "r²SCAN single point, 2 runs (16 atoms, 144 k-points, spin-polarised, light settings): 11 to 13 s each on 16 vCPUs (AMD EPYC).", "r²SCAN relaxation (8 atoms, 392 k-points, 6 steps): 17 s on 4 vCPUs (AMD EPYC).", "r²SCAN relaxation (8 atoms, 810 k-points, 6 steps): 11 s on 16 vCPUs (AMD EPYC).", "r²SCAN single point with band energies (8 atoms, 392 k-points, bands at 207 k-points): 13 s on 4 vCPUs (AMD EPYC).", "Together these used 24 vCPU-minutes."]}}